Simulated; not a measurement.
{"formula": "PdAg2Au", "space_group": "P4/mmm", "property": "plasma frequency and Fermi velocity", "method": {"name": "r²SCAN", "program": "The DFT code and BoltzTraP2 26.3.1", "known_error": "In our tests on 28 metals, its plasma frequencies missed the measured ones by 13% in the median and were mostly too high, most of all in the magnets Fe and FeSn, at 1.7 and 2.6 times the measured."}, "notes": ["BoltzTraP2 interpolated the bands from 693 irreducible k-points. The sums over the Fermi surface are at 300 K, without spin–orbit coupling. The plasma frequency is Drude's, unscreened. All electrons are taken to have one mean free path λ, which isn't calculated. Correlations that make electrons heavier are left out."], "structure": {"cell": {"a": 4.048, "c": 4.067}, "sites": [["Pd", "1a", 0, 0, 0], ["Ag", "2e", 0, 0.5, 0.5], ["Au", "1c", 0.5, 0.5, 0]], "relaxed_in": "r²SCAN", "starting_structure": "a calculated one from the Alexandria database"}, "values": {"plasma_frequency_eV": 7.02, "rms_fermi_velocity_1e5_m_per_s": 10.8, "resistivity_times_mean_free_path_1e-16_ohm_m2": 11.2, "lowest_plasma_frequency_eV": 6.91, "highest_plasma_frequency_eV": 7.07, "resistivity_times_mean_free_path_along_best_axis_1e-16_ohm_m2": 10.9, "resistivity_times_mean_free_path_along_worst_axis_1e-16_ohm_m2": 11.8}, "ground_state": {"method": "r²SCAN", "program": "dft", "energy_above_hull_meV_per_atom": 0, "magnetic_order": "none"}, "notes_on_the_results": {"notes": ["The plasma frequency is 7.07 eV in the ab plane and 6.91 along c, with a root mean square of 7.02. On their own k-mesh, these sums have 0.27 states per eV and atom at the Fermi level.", "The resistivity times λ is 10.9 × 10⁻¹⁶ Ω m² in the ab plane and 11.8 along c, with a harmonic mean of 11.2."]}, "run_times": {"this_property": ["r²SCAN single point with band energies, 5 runs (4 atoms, 640 k-points): from 7 s (bands at 115 k-points) to 17 s (bands at 693 k-points) on 4 vCPUs (AMD EPYC), summing to 64 s.", "BoltzTraP2, band interpolation and Boltzmann transport, 3 runs (4 atoms, 4 bands): from 10 s (693 irreducible k-points) to 13 s (270 irreducible k-points) on 4 vCPUs (AMD EPYC), summing to 35 s.", "Together these used 6.6 vCPU-minutes."]}}